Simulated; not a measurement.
{"formula": "Zr3N", "space_group": "Cmme", "property": "electric field gradients and quadrupole couplings", "method": {"name": "r²SCAN", "program": "dft", "known_error": "In our tests on 74 crystals, 83 quadrupole couplings of various elements lay typically 10% from the measured ones, and within 25% four times in five, though small ones can be far off."}, "notes": ["The gradients are for atoms at rest. Vzz is the tensor's principal value of largest size. A coupling is the size of eQVzz/h, for the isotope's tabulated quadrupole moment Q (Stone, IAEA, INDC(NDS)-0833, 2021). A site's number counts its element's sites in the structure's order."], "caution": "Some of these results are doubtful; see the notes after them.", "values": {"sites": {"Zr1": {"Vzz_1e21_V_per_m2": 2.32, "asymmetry": 0.23, "isotope": "91Zr", "quadrupole_coupling_size_MHz": 9.86, "highest_NQR_line_MHz": 2.93}, "Zr2": {"Vzz_1e21_V_per_m2": -8.29, "asymmetry": 0.49, "isotope": "91Zr", "quadrupole_coupling_size_MHz": 35.3, "highest_NQR_line_MHz": 10.2}, "Zr3": {"Vzz_1e21_V_per_m2": 4.1, "asymmetry": 0.49, "isotope": "91Zr", "quadrupole_coupling_size_MHz": 17.4, "highest_NQR_line_MHz": 5.02}, "Zr4": {"Vzz_1e21_V_per_m2": -3.47, "asymmetry": 0.14, "isotope": "91Zr", "quadrupole_coupling_size_MHz": 14.7, "highest_NQR_line_MHz": 4.41}, "N": {"Vzz_1e21_V_per_m2": 0.14, "asymmetry": 0.44, "Vzz_axis": "towards a neighbouring Zr", "isotope": "14N", "quadrupole_coupling_size_MHz": 0.069, "highest_NQR_line_MHz": 0.059}}}, "structure": {"cell": {"a": 4.568, "b": 13.799, "c": 9.167}, "sites": [["Zr", "4g", 0, 0.25, 0.1162], ["Zr", "4g", 0, 0.25, 0.6334], ["Zr", "8m", 0, 0.0801, 0.38], ["Zr", "8m", 0, 0.0871, 0.8775], ["N", "8m", 0, 0.0823, 0.6248]], "relaxed_in": "r²SCAN", "starting_structure": "a calculated one from the Alexandria database"}, "ground_state": {"method": "r²SCAN", "program": "dft", "energy_above_hull_meV_per_atom": 62, "magnetic_order": "none"}, "notes_on_the_results": {"notes": ["At N, a coarser mesh of k-points changes the gradient by 8%.", "By Löwdin's projections, N's p orbital along the axis of Vzz holds 1.40 electrons, and the two across it 1.40 each on average. These counts move charge from anions to cations, so they compare only between sites with like neighbours, and to about 0.03 electron. In our tests an imbalance of under 0.2 electron followed the gradient poorly.", "At Zr1, Zr2, Zr3 and Zr4, a coarser mesh of k-points may change the gradient by up to a quarter, or by 0.04 × 10²¹ V/m² where it is small."]}, "run_times": {"this_property": ["r²SCAN single point with electric field gradients, 2 runs (16 atoms): 13 s (324 k-points) and 17 s (750 k-points) on 16 vCPUs (AMD EPYC).", "r²SCAN single point (16 atoms, 324 k-points): 17 s on 16 vCPUs (AMD EPYC).", "Together these used 13 vCPU-minutes."]}}